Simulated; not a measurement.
{"formula": "RuPd2In3", "space_group": "P4/mmm", "property": "plasma frequency and Fermi velocity", "method": {"name": "r²SCAN", "program": "The DFT code and BoltzTraP2 26.3.1", "known_error": "In our tests on 28 metals, its plasma frequencies missed the measured ones by 13% in the median and were mostly too high, most of all in the magnets Fe and FeSn, at 1.7 and 2.6 times the measured."}, "notes": ["BoltzTraP2 interpolated the bands from 198 irreducible k-points. The sums over the Fermi surface are at 300 K, without spin–orbit coupling. The plasma frequency is Drude's, unscreened. All electrons are taken to have one mean free path λ, which isn't calculated. Correlations that make electrons heavier are left out."], "values": {"plasma_frequency_eV": 5.41, "rms_fermi_velocity_1e5_m_per_s": 7.55, "resistivity_times_mean_free_path_1e-16_ohm_m2": 13.1, "lowest_plasma_frequency_eV": 5.08, "highest_plasma_frequency_eV": 5.57, "resistivity_times_mean_free_path_along_best_axis_1e-16_ohm_m2": 12.2, "resistivity_times_mean_free_path_along_worst_axis_1e-16_ohm_m2": 15.1}, "structure": {"cell": {"a": 3.207, "c": 9.959}, "sites": [["Ru", "1a", 0, 0, 0], ["Pd", "2g", 0, 0, 0.3293], ["In", "1d", 0.5, 0.5, 0.5], ["In", "2h", 0.5, 0.5, 0.159]], "relaxed_in": "r²SCAN", "starting_structure": "a calculated one from the Alexandria database"}, "ground_state": {"method": "r²SCAN", "program": "dft", "energy_above_hull_meV_per_atom": 71, "magnetic_order": "none"}, "notes_on_the_results": {"notes": ["The plasma frequency is 5.57 eV in the ab plane and 5.08 along c, with a root mean square of 5.41. On their own k-mesh, these sums have 0.34 states per eV and atom at the Fermi level.", "The resistivity times λ is 12.2 × 10⁻¹⁶ Ω m² in the ab plane and 15.1 along c, with a harmonic mean of 13.1."]}, "run_times": {"this_property": ["r²SCAN single point with band energies, 3 runs (6 atoms, 432 k-points): from 17 s (bands at 84 k-points) to 31 s (bands at 320 k-points) on 4 vCPUs (Intel Xeon), summing to 73 s.", "BoltzTraP2, band interpolation and Boltzmann transport, 2 runs (6 atoms, 5 bands): 11 s (84 irreducible k-points) and 13 s (198 irreducible k-points) on 4 vCPUs (AMD EPYC).", "Together these used 6.5 vCPU-minutes."]}}